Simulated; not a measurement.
{"formula": "CaZrTeO6", "space_group": "P312", "property": "relaxed structure and formation energy", "method": {"name": "r²SCAN", "program": "dft", "known_error": "On oxides and halides in our tests, it missed measured formation enthalpies by 0.07 eV per atom and volumes by 1% on average. Its competing phases and elements may have used any of our builds. Put on one zero, their energies agreed within 0.13 meV per atom in nine of ten, but about one magnetic run in fifty ended in another state."}, "notes": ["A learned potential took the relaxation's first steps, and DFT finished it. No distortion of lower symmetry was looked for, except any that an order of spins or orbitals brings, so the crystal may be unstable against one.", "The values with spin–orbit coupling rest on a further run, with no atom moved. All the others leave it out.", "The hull is built from a list of measured and predicted phases of these elements, in the same method. Most of those were relaxed by a learned potential and then loosely by DFT, which in a few left the potential's cell as it was.", "In our tests the cohesive energies of 22 transition metals missed by 0.4 eV per atom on average, and a compound carries its elements' errors in proportion.", "The gap in r²SCAN is typically 20 to 30% too narrow, by our tests."], "structure": {"cell": {"a": 5.371, "c": 4.937}, "sites": [["Ca", "1a", 0, 0, 0], ["Zr", "1d", "1/3", "2/3", 0.5], ["Te", "1f", "2/3", "1/3", 0.5], ["O", "6l", 0.3791, 0.024, 0.7173]], "relaxed_in": "r²SCAN", "before_relaxation": {"source": "a calculated one, made by putting other elements into a structure from the Materials Project or the Crystallography Open Database and relaxing it with the learned potential PET-OMat", "space_group": "P312", "cell": {"a": 5.415, "c": 5.022}, "sites": [["Ca", "1a", 0, 0, 0], ["Zr", "1d", "1/3", "2/3", 0.5], ["Te", "1f", "2/3", "1/3", 0.5], ["O", "6l", 0.3782, 0.0219, 0.7167]]}}, "values": {"formation_energy_eV_per_atom": -2.513, "energy_above_hull_meV_per_atom": 49, "cohesive_energy_eV_per_atom": 5.52, "band_gap_eV": 3.44, "gap_is_direct": false, "least_direct_gap_eV": 3.64, "density_g_per_cm3": 4.78, "volume_Å3_per_atom": 13.71, "magnetic_order": "none", "formation_energy_with_spin_orbit_eV_per_atom": -2.505, "band_gap_with_spin_orbit_eV": 3.45, "least_direct_gap_with_spin_orbit_eV": 3.64, "dimensions_of_bonding": 3, "is_polar": false, "nearest_neighbours_Å": {"Te–O": 1.93, "Zr–O": 2.1, "Ca–O": 2.42}, "neighbours": {"Ca": "6 O at 2.42 Å [CaO₆ octahedron, angles 86 to 94°]", "Zr": "6 O at 2.10 Å [ZrO₆ octahedron, angles 76 to 96°]", "Te": "6 O at 1.93 Å [TeO₆ octahedron, angles 84 to 92°]", "O": "1 Te at 1.93 Å, 1 Zr at 2.10 Å (Te–O–Zr 100°) and 1 Ca at 2.42 Å"}, "shortest_distances_of_other_pairs_Å": {"Ca–Zr": 3.96}, "lowest_mixture_of_other_formulas": [{"formula": "CaTeO4", "space_group": "Pbcn", "share_of_atoms": 0.667, "formation_energy_eV_per_atom": -1.963, "structure_is_from": "the Materials Project"}, {"formula": "ZrO2", "space_group": "P2_1/c", "share_of_atoms": 0.333, "formation_energy_eV_per_atom": -3.742, "structure_is_from": "the Materials Project"}], "energy_above_that_mixture_meV_per_atom": 43}, "notes_on_the_results": {"notes": ["Through its 6 O, Ca shares corners with 6 Zr and 6 Te. Through its 6 O, Zr shares edges with 3 Te, and corners with 6 Ca. Through its 6 O, Te shares edges with 3 Zr, and corners with 6 Ca.", "The formation energy is relative to fcc Ca, ω-Zr (lower in r²SCAN than its usual form), trigonal Te and O₂ molecules.", "The crystal lies 49 meV per atom above another structure of this formula, one from our own calculations in space group Pna2_1. That structure has a formation energy of −2.562 eV per atom and 12.8 Å³ per atom, and is listed with 36 atoms in its primitive cell. On its own mesh of k-points, that structure's gap is 3.7 eV in r²SCAN.", "No moments survive from a start with parallel spins.", "The band gap is indirect, from a point near k = (0.5, −0.04, 0.15) to Γ. The least direct gap lies at Γ. Here k is in the reciprocal axes of the conventional cell."]}, "run_times": {"relaxation_and_ground_state": ["The learned potential PET-MAD, first guess at the structure, which DFT may not use (9 atoms): 9 s on 4 vCPUs (AMD EPYC).", "r²SCAN single point, 3 runs (9 atoms): from 7 s (392 k-points) to 9 s (4×4×4 k-mesh) on 4 vCPUs, summing to 24 s.", "r²SCAN relaxation (9 atoms, 96 k-points, 6 steps): 18 s on 4 vCPUs (Intel Xeon Platinum 8259CL).", "r²SCAN single point with band energies, 2 runs (9 atoms, 96 k-points): 6 s (bands at 15 k-points) and 31 s (bands at 82 k-points) on 4 vCPUs.", "r²SCAN+SOC single point with band energies (9 atoms, 4×4×4 k-mesh, bands at 11 k-points): 3 s on one H100 GPU.", "Together these used 5.9 vCPU-minutes and 3 s of an H100."]}}